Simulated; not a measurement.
{"material": "Sc(0001) on YF₃(010) (β-YF₃ structure)", "family": "metal films on oxides and halides", "design": {"metal": "Sc(0001)", "substrate": "YF3(010)"}, "interface": "Sc(0001) on YF₃(010) (β-YF₃ structure)", "metal_structure": "hcp", "model": "A clean film on a clean face, at 0 K. It is strained to a common cell with at least six of its atoms to a layer, and never to a smaller one or a multiple of that, even where the two lattices match, so it usually meets the face at many different sites. The work of adhesion is the work to part them, or twice the metal's surface energy if that is less. The contact angle follows from it by the Young–Dupré equation.", "method": "r²SCAN+rVV10 with PAW at 450 eV, in the DFT code. The learned potential PET-MAD searched for the face's reconstruction and the film's placing, and DFT relaxed the lowest that it found, with the ceramic's lower half held and the film's outer layers rigid. There is no dipole correction. Each material's crystal and surface energy, and an insulator's band edges, were calculated once beforehand, and aren't among this design's timed runs.", "check_against_measurements": {"summary": "The work of adhesion was compared with published wetting, mostly read at second hand (Harding 1970, Ogino 1973, Li 1992, Gladkikh 2015, and others). Nearly all is of liquid drops, whose works were divided by 0.78, the median ratio of the liquids' measured tensions to the calculated surface energies. On 46 pairs, changes were 0.73 J/m² off, against 0.84 for predicting none, but changes of substrate alone were no better than predicting none, and Fe, Co and Ni on silica came out about 1 J/m² too low. So the least change is supported only for a change of metal. A single contact angle, fitted to all pairs, does better, at 0.60. Pairs that reacted in the laboratory were left out, though some are allowed here, such as Ti on MgO. The angle was not scored, and the height and the barrier are unchecked. Three pairs that were found later, on Y₂O₃ and BaTiO₃, were missed by 0.4 to 0.6 J/m², and leave those figures nearly as they are. Only 16 of the listed crystals were compared, so the rest are unchecked, as are films of Sb, Bi and compounds.", "properties": {"work of adhesion": {"bar": "missed, with an error in a change of 0.73 J/m² where at most 0.45 was allowed, and 73% of signs right where 80% were needed", "least_change_taken_as_resolved": "0.8 J/m²"}}, "failed": {"a work of adhesion's change between two substrates": "an error in a change of 0.68 J/m², against a bar of 0.45 and 0.60 for predicting no change"}}, "work_of_adhesion_J_per_m2": 0.96, "work_to_part_J_per_m2": 0.96, "work_to_part_before_sides_relax_J_per_m2": 1.69, "work_to_part_by_PET_MAD_J_per_m2": 0.97, "given_back_as_sides_relax_J_per_m2": {"film": 0.08, "ceramic": 0.65}, "contact_angle_degrees": 111, "metal_surface_energy_J_per_m2": 1.5, "ceramic_surface_energy_mean_of_both_faces_J_per_m2": 0.81, "first_layer_above_highest_ceramic_atom_angstrom": 1.14, "first_layer_to_nearest_ceramic_atom": {"Sc–F": {"least_angstrom": 2.06, "mean_angstrom": 2.28, "film_atoms": 12, "film_atoms_near_the_least": 9, "near_means_within_angstrom": 0.35}, "Sc–Y": {"least_angstrom": 3.38, "mean_angstrom": 3.54, "film_atoms": 12, "film_atoms_near_the_least": 11, "near_means_within_angstrom": 0.35}}, "in_the_top_angstrom_of_a_cell_of_the_bare_face": "2 F", "area_angstrom2": 110.7, "film_principal_strains": [0.0083, -0.0412], "angle_as_laid_between_film_shortest_in_plane_bond_and_face_shortest_repeat_degrees": 28.8, "k_mesh": [4, 2, 1], "electron_barrier_with_HSE06_edges_eV": 2.7, "ceramic_HSE06_gap_on_its_mesh_eV": 10.32, "barrier_range_over_the_middle_atoms_eV": 0.53, "barrier_definition": "The bulk's HSE06 conduction edge, lined up on the electrostatic potential at the slab's middle atoms, less the slab's r²SCAN+rVV10 Fermi level. The range is the span of those atoms' line-ups. That span is between single sites of a thin, relaxed slab, and isn't the mean's error. In 173 test designs the innermost atoms alone moved the mean by at most about 0.25 eV.", "bulk_HSE06_and_r2SCAN_edges_seconds_on_16_CPUs": 31, "crystals": ["YF₃ is indexed in Pnma, with a = 6.364 Å, b = 6.838 Å, c = 4.347 Å, as DFT relaxed it. It started from the Crystallography Open Database's entry 4124705, which PET-MAD relaxed first."], "structure_relaxed_by_PET_MAD": {"cell_angstrom": [[0.0, 6.364, 0.0], [-17.387, 0.0, 0.0], [0.0, 0.0, 33.671]], "elements": ["F", "F", "F", "F", "F", "F", "F", "F", "Y", "Y", "Y", "Y", "Y", "Y", "Y", "Y", "F", "F", "F", "F", "F", "F", "F", "F", "F", "F", "F", "F", "F", "F", "F", "F", "F", "F", "F", "F", "F", "F", "F", "F", "Y", "Y", "Y", "Y", "Y", "Y", "Y", "Y", "F", "F", "F", "F", "F", "F", "F", "F", "F", "F", "F", "F", "F", "F", "F", "F", "F", "F", "F", "F", "F", "F", "F", "F", "Y", "Y", "Y", "Y", "Y", "Y", "Y", "Y", "F", "F", "F", "F", "F", "F", "F", "F", "F", "F", "F", "F", "F", "F", "F", "F", "F", "F", "F", "F", "F", "F", "F", "F", "Y", "Y", "Y", "Y", "Y", "Y", "Y", "Y", "F", "F", "F", "F", "F", "F", "F", "F", "F", "F", "F", "F", "F", "F", "F", "F", "Sc", "Sc", "Sc", "Sc", "Sc", "Sc", "Sc", "Sc", "Sc", "Sc", "Sc", "Sc", "Sc", "Sc", "Sc", "Sc", "Sc", "Sc", "Sc", "Sc", "Sc", "Sc", "Sc", "Sc", "Sc", "Sc", "Sc", "Sc", "Sc", "Sc", "Sc", "Sc", "Sc", "Sc", "Sc", "Sc", "Sc", "Sc", "Sc", "Sc", "Sc", "Sc", "Sc", "Sc", "Sc", "Sc", "Sc", "Sc"], "positions_angstrom": [[-9.301, 1.011, 5.5], [-4.954, 1.011, 5.5], [-0.607, 1.011, 5.5], [-13.648, 1.011, 5.5], [-10.264, 4.194, 5.5], [-5.917, 4.194, 5.5], [-1.57, 4.194, 5.5], [-14.611, 4.194, 5.5], [-9.044, 5.563, 6.757], [-4.697, 5.563, 6.757], [-0.35, 5.563, 6.757], [-13.39, 5.563, 6.757], [-10.521, 2.38, 6.757], [-6.174, 2.38, 6.757], [-1.827, 2.38, 6.757], [-14.868, 2.38, 6.757], [-12.589, 3.318, 6.714], [-8.242, 3.318, 6.714], [-3.895, 3.318, 6.714], [-16.935, 3.318, 6.714], [-11.323, 0.136, 6.714], [-6.976, 0.136, 6.714], [-2.629, 0.136, 6.714], [-15.67, 0.136, 6.714], [-10.311, 4.236, 8.074], [-5.964, 4.236, 8.074], [-1.617, 4.236, 8.074], [-14.658, 4.236, 8.074], [-9.253, 1.054, 8.074], [-4.906, 1.054, 8.074], [-0.559, 1.054, 8.074], [-13.6, 1.054, 8.074], [-11.397, 2.139, 8.891], [-7.05, 2.139, 8.891], [-2.703, 2.139, 8.891], [-15.744, 2.139, 8.891], [-12.514, 5.321, 8.892], [-8.167, 5.321, 8.892], [-3.82, 5.321, 8.892], [-16.86, 5.321, 8.892], [-12.759, 0.831, 10.19], [-8.412, 0.831, 10.19], [-4.065, 0.831, 10.19], [-17.106, 0.831, 10.19], [-11.15, 4.013, 10.19], [-6.803, 4.013, 10.19], [-2.457, 4.013, 10.19], [-15.497, 4.013, 10.19], [-9.072, 3.042, 10.198], [-4.725, 3.042, 10.198], [-0.378, 3.042, 10.198], [-13.418, 3.042, 10.198], [-10.491, 6.225, 10.198], [-6.144, 6.225, 10.198], [-1.797, 6.225, 10.198], [-14.838, 6.225, 10.198], [-12.527, 5.308, 11.468], [-8.18, 5.308, 11.468], [-3.833, 5.308, 11.468], [-16.874, 5.308, 11.468], [-11.381, 2.126, 11.468], [-7.034, 2.126, 11.468], [-2.687, 2.126, 11.468], [-15.728, 2.126, 11.468], [-9.216, 1.041, 12.405], [-4.853, 1.061, 12.384], [-0.486, 1.048, 12.422], [-13.532, 1.029, 12.42], [-10.386, 4.238, 12.415], [-6.002, 4.22, 12.376], [-1.673, 4.212, 12.421], [-14.729, 4.212, 12.42], [-8.962, 5.51, 13.617], [-4.59, 5.516, 13.566], [-0.257, 5.488, 13.616], [-13.299, 5.472, 13.618], [-10.631, 2.323, 13.603], [-6.28, 2.325, 13.604], [-1.923, 2.309, 13.634], [-14.973, 2.287, 13.617], [-12.689, 3.276, 13.666], [-8.316, 3.317, 13.657], [-3.971, 3.29, 13.709], [-17.02, 3.268, 13.723], [-11.242, 0.085, 13.739], [-6.924, 0.139, 13.665], [-2.534, 0.107, 13.66], [-15.578, 0.083, 13.679], [-10.311, 4.16, 15.003], [-6.004, 4.284, 14.888], [-1.644, 4.198, 15.02], [-14.669, 4.136, 15.0], [-9.242, 1.112, 14.981], [-4.897, 1.022, 14.93], [-0.555, 0.98, 15.005], [-13.589, 0.959, 14.996], [-11.489, 2.149, 15.8], [-7.08, 2.249, 15.911], [-2.67, 2.036, 15.903], [-15.713, 2.042, 15.933], [-12.571, 5.194, 15.964], [-8.207, 5.337, 15.843], [-3.806, 5.306, 15.775], [-16.824, 5.299, 15.816], [-12.755, 0.778, 17.078], [-8.508, 0.887, 17.083], [-4.156, 0.782, 17.06], [-17.168, 0.773, 17.119], [-11.076, 3.95, 17.129], [-6.654, 4.196, 16.973], [-2.541, 3.96, 17.087], [-15.504, 3.97, 17.085], [-8.856, 3.18, 17.381], [-4.744, 2.92, 16.991], [-0.486, 2.941, 17.176], [-13.399, 3.038, 17.471], [-10.438, 6.099, 17.073], [-6.308, 6.481, 17.013], [-1.998, 6.238, 17.439], [-14.821, 6.195, 17.327], [-12.334, 5.428, 18.629], [-7.993, 5.434, 18.535], [-4.549, 5.066, 18.09], [-17.036, 5.122, 18.236], [-11.068, 1.874, 18.15], [-6.3, 3.416, 19.111], [-2.834, 2.21, 18.608], [-15.831, 2.146, 18.523], [-19.664, 6.566, 20.204], [-19.729, 9.666, 20.497], [-22.742, 8.232, 20.488], [-25.533, 6.522, 20.458], [-22.454, 11.428, 20.251], [-25.606, 9.674, 20.244], [-28.302, 8.172, 20.262], [-31.348, 6.273, 20.378], [-28.523, 11.286, 20.51], [-31.309, 9.488, 20.235], [-34.17, 8.134, 20.466], [-34.299, 11.378, 20.332], [-18.721, 8.115, 22.926], [-18.711, 11.331, 22.93], [-21.619, 9.752, 22.9], [-24.532, 8.146, 22.921], [-21.58, 6.569, 22.885], [-24.49, 11.3, 22.862], [-27.383, 9.691, 22.926], [-30.3, 8.05, 22.823], [-27.418, 6.516, 22.945], [-30.325, 11.214, 22.9], [-33.189, 9.705, 22.889], [-33.186, 6.531, 22.934], [-19.701, 6.529, 25.579], [-19.701, 9.711, 25.579], [-22.599, 8.12, 25.579], [-25.497, 6.529, 25.579], [-22.599, 11.302, 25.579], [-25.497, 9.711, 25.579], [-28.394, 8.12, 25.579], [-31.292, 6.529, 25.579], [-28.394, 11.302, 25.579], [-31.292, 9.711, 25.579], [-34.19, 8.12, 25.579], [-34.19, 11.302, 25.579], [-18.735, 8.12, 28.171], [-18.735, 11.302, 28.171], [-21.633, 9.711, 28.171], [-24.531, 8.12, 28.171], [-21.633, 6.529, 28.171], [-24.531, 11.302, 28.171], [-27.429, 9.711, 28.171], [-30.326, 8.12, 28.171], [-27.429, 6.529, 28.171], [-30.326, 11.302, 28.171], [-33.224, 9.711, 28.171], [-33.224, 6.529, 28.171]]}, "structure_relaxed_by_DFT": {"cell_angstrom": [[0.0, 6.364, 0.0], [-17.387, 0.0, 0.0], [0.0, 0.0, 33.671]], "elements": ["F", "F", "F", "F", "F", "F", "F", "F", "Y", "Y", "Y", "Y", "Y", "Y", "Y", "Y", "F", "F", "F", "F", "F", "F", "F", "F", "F", "F", "F", "F", "F", "F", "F", "F", "F", "F", "F", "F", "F", "F", "F", "F", "Y", "Y", "Y", "Y", "Y", "Y", "Y", "Y", "F", "F", "F", "F", "F", "F", "F", "F", "F", "F", "F", "F", "F", "F", "F", "F", "F", "F", "F", "F", "F", "F", "F", "F", "Y", "Y", "Y", "Y", "Y", "Y", "Y", "Y", "F", "F", "F", "F", "F", "F", "F", "F", "F", "F", "F", "F", "F", "F", "F", "F", "F", "F", "F", "F", "F", "F", "F", "F", "Y", "Y", "Y", "Y", "Y", "Y", "Y", "Y", "F", "F", "F", "F", "F", "F", "F", "F", "F", "F", "F", "F", "F", "F", "F", "F", "Sc", "Sc", "Sc", "Sc", "Sc", "Sc", "Sc", "Sc", "Sc", "Sc", "Sc", "Sc", "Sc", "Sc", "Sc", "Sc", "Sc", "Sc", "Sc", "Sc", "Sc", "Sc", "Sc", "Sc", "Sc", "Sc", "Sc", "Sc", "Sc", "Sc", "Sc", "Sc", "Sc", "Sc", "Sc", "Sc", "Sc", "Sc", "Sc", "Sc", "Sc", "Sc", "Sc", "Sc", "Sc", "Sc", "Sc", "Sc"], "positions_angstrom": [[-9.301, 1.011, 5.5], [-4.954, 1.011, 5.5], [-0.607, 1.011, 5.5], [-13.648, 1.011, 5.5], [-10.264, 4.194, 5.5], [-5.917, 4.194, 5.5], [-1.57, 4.194, 5.5], [-14.611, 4.194, 5.5], [-9.044, 5.563, 6.757], [-4.697, 5.563, 6.757], [-0.35, 5.563, 6.757], [-13.39, 5.563, 6.757], [-10.521, 2.38, 6.757], [-6.174, 2.38, 6.757], [-1.827, 2.38, 6.757], [-14.868, 2.38, 6.757], [-12.589, 3.318, 6.714], [-8.242, 3.318, 6.714], [-3.895, 3.318, 6.714], [-16.935, 3.318, 6.714], [-11.323, 0.136, 6.714], [-6.976, 0.136, 6.714], [-2.629, 0.136, 6.714], [-15.67, 0.136, 6.714], [-10.311, 4.236, 8.074], [-5.964, 4.236, 8.074], [-1.617, 4.236, 8.074], [-14.658, 4.236, 8.074], [-9.253, 1.054, 8.074], [-4.906, 1.054, 8.074], [-0.559, 1.054, 8.074], [-13.6, 1.054, 8.074], [-11.397, 2.139, 8.891], [-7.05, 2.139, 8.891], [-2.703, 2.139, 8.891], [-15.744, 2.139, 8.891], [-12.514, 5.321, 8.892], [-8.167, 5.321, 8.892], [-3.82, 5.321, 8.892], [-16.86, 5.321, 8.892], [-12.759, 0.831, 10.19], [-8.412, 0.831, 10.19], [-4.065, 0.831, 10.19], [-17.106, 0.831, 10.19], [-11.15, 4.013, 10.19], [-6.803, 4.013, 10.19], [-2.457, 4.013, 10.19], [-15.497, 4.013, 10.19], [-9.072, 3.042, 10.198], [-4.725, 3.042, 10.198], [-0.378, 3.042, 10.198], [-13.418, 3.042, 10.198], [-10.491, 6.225, 10.198], [-6.144, 6.225, 10.198], [-1.797, 6.225, 10.198], [-14.838, 6.225, 10.198], [-12.527, 5.308, 11.468], [-8.18, 5.308, 11.468], [-3.833, 5.308, 11.468], [-16.874, 5.308, 11.468], [-11.381, 2.126, 11.468], [-7.034, 2.126, 11.468], [-2.687, 2.126, 11.468], [-15.728, 2.126, 11.468], [-9.223, 1.051, 12.338], [-4.875, 1.062, 12.302], [-0.501, 1.07, 12.35], [-13.542, 1.04, 12.352], [-10.368, 4.248, 12.336], [-5.997, 4.238, 12.305], [-1.66, 4.226, 12.348], [-14.714, 4.229, 12.35], [-8.99, 5.537, 13.623], [-4.605, 5.546, 13.568], [-0.28, 5.53, 13.607], [-13.309, 5.502, 13.624], [-10.608, 2.354, 13.604], [-6.263, 2.349, 13.582], [-1.907, 2.35, 13.651], [-14.951, 2.318, 13.617], [-12.678, 3.302, 13.576], [-8.316, 3.33, 13.584], [-3.962, 3.327, 13.607], [-17.008, 3.302, 13.644], [-11.254, 0.115, 13.657], [-6.929, 0.155, 13.601], [-2.55, 0.146, 13.568], [-15.588, 0.122, 13.591], [-10.337, 4.19, 14.899], [-6.006, 4.267, 14.804], [-1.638, 4.255, 14.932], [-14.642, 4.177, 14.916], [-9.248, 1.105, 14.915], [-4.876, 1.078, 14.817], [-0.574, 1.013, 14.929], [-13.597, 0.984, 14.929], [-11.516, 2.167, 15.704], [-7.055, 2.184, 15.785], [-2.704, 2.085, 15.805], [-15.7, 2.093, 15.816], [-12.569, 5.204, 15.876], [-8.223, 5.278, 15.742], [-3.8, 5.348, 15.686], [-16.8, 5.338, 15.688], [-12.724, 0.768, 17.052], [-8.444, 0.831, 17.071], [-4.216, 0.823, 17.0], [-17.134, 0.813, 17.087], [-11.077, 3.935, 17.113], [-6.693, 4.106, 16.894], [-2.523, 4.0, 17.078], [-15.494, 4.014, 17.021], [-8.849, 3.154, 17.206], [-4.763, 2.978, 16.858], [-0.5, 2.927, 17.013], [-13.384, 3.034, 17.467], [-10.392, 6.04, 16.985], [-6.276, 6.311, 16.756], [-2.06, 6.316, 17.402], [-14.834, 6.252, 17.205], [-12.388, 5.372, 18.522], [-7.962, 5.33, 18.474], [-4.414, 5.118, 18.036], [-17.115, 5.103, 18.045], [-10.966, 1.812, 18.007], [-6.169, 3.616, 19.046], [-2.923, 2.253, 18.548], [-15.796, 2.202, 18.405], [-19.616, 6.657, 19.907], [-19.73, 9.759, 20.465], [-22.741, 8.354, 20.323], [-25.425, 6.63, 20.382], [-22.455, 11.537, 20.108], [-25.611, 9.794, 19.977], [-28.269, 8.212, 20.074], [-31.449, 6.21, 20.215], [-28.504, 11.346, 20.41], [-31.16, 9.509, 19.904], [-34.124, 8.212, 20.346], [-34.385, 11.496, 20.102], [-18.641, 8.166, 22.822], [-18.658, 11.385, 22.816], [-21.567, 9.833, 22.845], [-24.488, 8.199, 22.852], [-21.531, 6.661, 22.713], [-24.433, 11.36, 22.744], [-27.336, 9.724, 22.792], [-30.271, 8.042, 22.611], [-27.355, 6.55, 22.839], [-30.268, 11.214, 22.812], [-33.12, 9.795, 22.722], [-33.153, 6.588, 22.814], [-19.703, 6.552, 25.419], [-19.703, 9.735, 25.419], [-22.601, 8.143, 25.419], [-25.499, 6.552, 25.419], [-22.601, 11.326, 25.419], [-25.499, 9.735, 25.419], [-28.396, 8.143, 25.419], [-31.294, 6.552, 25.419], [-28.396, 11.326, 25.419], [-31.294, 9.735, 25.419], [-34.192, 8.143, 25.419], [-34.192, 11.326, 25.419], [-18.737, 8.143, 28.011], [-18.737, 11.326, 28.011], [-21.635, 9.735, 28.011], [-24.533, 8.143, 28.011], [-21.635, 6.552, 28.011], [-24.533, 11.326, 28.011], [-27.431, 9.735, 28.011], [-30.328, 8.143, 28.011], [-27.431, 6.552, 28.011], [-30.328, 11.326, 28.011], [-33.226, 9.735, 28.011], [-33.226, 6.552, 28.011]]}, "notes_on_the_results": {"warnings": ["The ceramic's top, from which the height is taken, is at its highest F, and 0.75 Å above the bare face's. Of the atoms in its outer 1 Å, 7 of 10 F have risen by 0.11 to 0.75 Å and 3 of 10 F have sunk by 0.25 to 0.29 Å."]}, "run_times": ["search of a film's placings with PET-MAD (176 atoms): 136 s on 16 vCPUs (Intel Xeon).", "r²SCAN+rVV10 relaxation of a slab, 5 runs (48 to 176 atoms): 87 to 1,676 s each on 16 vCPUs (AMD EPYC, Intel Xeon).", "r²SCAN+rVV10 levels of a slab (176 atoms): 174 s on 16 vCPUs (AMD EPYC)."]}